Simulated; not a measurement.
{"formula": "Nb3Te4", "space_group": "P6_3/m", "property": "surface energy and work function", "of": {"face": "(2 1 -3 0)", "terminations": ["half a plane of Te, with Nb at 1.55 Å, Te at 1.64 Å, Nb at 2.11 Å, Nb at 2.75 Å, Te at 3.00 Å, half a plane of Te at 3.51 Å, half a plane of Te at 3.65 Å, Te at 4.17 Å, Nb at 4.42 Å and Nb at 5.06 Å beneath it as cut", "Nb, with half a plane of Te at 0.99 Å, half a plane of Te at 1.23 Å, Nb at 2.22 Å, Te at 2.68 Å, Nb at 3.51 Å, Nb at 3.79 Å, Te at 4.04 Å, 2 Te at 4.53 Å, half a plane of Te at 4.74 Å and Te at 5.21 Å beneath it as cut"]}, "method": {"name": "r²SCAN+rVV10 on a slab", "program": "dft", "known_error": "In our r²SCAN tests, work functions were 0.2 eV too low on average and up to 0.7 (37 faces of 16 crystals), and five elements' mean surface energies within 21% of measurement; compounds' are untested."}, "notes": ["The surface stress is rough: in our test on one face of a metal, it went from 0.8 to 1.9 N/m with the mesh and the thickness.", "The cut isn't flat, but goes round some atoms.", "The cut breaks 11.6 Nb–Te (2.90 to 3.00 Å) bonds per nm², for the two new faces together.", "The slab's two sides differ, so its energy and stress are their means, and any pair of numbers is in the order of the terminations.", "The slab is bare and stoichiometric. A learned potential (PET-OMat) chose its cut and starting positions, from which r²SCAN+rVV10 relaxed it, with its middle held. A reconstruction may have been missed, and no other thickness was tried.", "The values leave out spin–orbit coupling."], "caution": "The crystal's structure or ground state is in some doubt; see the notes after the results.", "values": {"mean_surface_energy_J_per_m2": 0.8, "work_function_eV": [4.36, 3.84], "mean_tensile_surface_stress_averaged_over_directions_N_per_m": 0.5, "outer_atoms_move_out_from_slab_middle_A": [{"Te": 0.19}, {"Nb": -0.18}]}, "structure": {"cell": {"a": 10.732, "c": 3.65}, "sites": [["Nb", "6h", 0.4889, 0.1019, 0.25], ["Te", "2c", "1/3", "2/3", 0.25], ["Te", "6h", 0.3368, 0.2723, 0.25]], "relaxed_in": "r²SCAN+rVV10", "starting_structure": "a measured one from the Crystallography Open Database", "slab": {"atoms": 42, "thickness_A": 10.5, "surface_cell": {"a": 3.65, "b": 28.39, "gamma": 90.0}}}, "ground_state": {"method": "r²SCAN+rVV10", "program": "dft", "energy_above_hull_meV_per_atom": 0, "magnetic_order": "none"}, "notes_on_the_results": {"notes": ["The remaining notes are on the crystal's structure and ground state.", "Learned potentials relaxed some other structures of this formula and put them higher, and DFT didn't calculate them, so one may still be lower."]}, "run_times": {"this_property": ["The learned potential PET-OMat, first guess at the structure, which DFT may not use (14 atoms): 10 s on 4 vCPUs (AMD EPYC).", "The learned potential PET-OMat, screening and relaxations of candidate slabs, 3 runs (at most 112 atoms): from 90 s (1 face) to 3.5 min (10 faces) on 16 vCPUs, summing to 7.0 min.", "r²SCAN+rVV10 relaxation in a fixed cell, 3 runs (cell with vacuum, 5 steps): from 8.4 min (28 atoms, 20 k-points) to 33 min (42 atoms, 20 k-points) on 16 vCPUs, summing to 51 min.", "r²SCAN+rVV10 single point, 6 runs: from 26 s (14 atoms, 630 k-points) to 12 min (42 atoms, 30 k-points, cell with vacuum) on 16 vCPUs (AMD EPYC), summing to 18 min.", "Together these used 20 vCPU-hours.", "These runs were for 3 cuts of its faces together."]}}